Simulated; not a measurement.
{"material": "amorphous SiO₂/largely crystalline HfO₂ with an oxide layer of 75% Sr and 25% Zr", "family": "dipole layers between amorphous silica and largely crystalline hafnia", "design": {"dopant": "Sr", "codopant": "Zr", "share": 25}, "added_cations_1e14_per_cm2": {"Sr": 5.44, "Zr": 1.81}, "method": "Learned potentials made this structure. NEP89 quenched the two films, and PET-MAD relaxed them, and then, with every mass set to 25 u, melted the middle of the stack at 5000 K, held it at 3200 K for 4.5 ps, cooled it to 1400 K in 9 ps and then to 100 K, and relaxed it. r²SCAN at 500 eV (PAW, Γ point, dipole correction) then relaxed it for up to 12 steps, towards 0.12 eV/Å. Atoms tagged 0 stayed where the potentials put them, and those tagged 2 moved as one body. The undoped stacks' and crystalline oxides' values were calculated beforehand in the DFT code, with the same PAW files. A threshold shift is the vacuum step of a blank, which is the same stack with a layer of HfO₂, less this stack's.", "check_against_measurements": "This method missed its check: for six elements, differences between mean shifts were 0.32 V off, where 0.25 was allowed and predicting no change gives 0.44. That supports a large change's direction, and not its size. The other quantities are unchecked. Measured with Sr alone, in other stacks: the most negative of five caps of unknown dose (Kirsch et al., Applied Physics Letters, 2008), whose shifts were 0.25 to 0.6 V in size (Sivasubramani et al., VLSI Symposium 2007). No measured shift was compared for Zr.", "limits": "There is no silicon channel, gate metal or fixed charge, and the layer was put at the interface by hand. The potentials have no explicit long-range electrostatics. PET-MAD's energies favour large dipoles more than r²SCAN's do, so it probably exaggerates differences between layers. The slab's free faces can set its gap. The melt's height is fixed by an assumed volume for each oxide, which the added thickness mostly repeats.", "note": "This is one small glass. Its step scatters from glass to glass by 0.6 to 1.2 V, depending on the layer, so only the mean of many is a prediction. A state's shares are as the DFT code divides it among the atoms, and another division would give other shares.", "zero_of_the_shifts": "The blank only adds HfO₂ to HfO₂, which should shift nothing, yet its vacuum step lies 0.26 ± 0.05 V from that of the stack with no layer, for an unknown cause. So the zero of these shifts is unsure by about that much, and those from the blank were mostly more negative than the measured ones.", "threshold_shift_of_all_cells_V": {"mean": -1.057, "standard_error": 0.075, "cells": 128, "mean_from_the_stack_with_no_layer": -0.793}, "r2SCAN": {"vacuum_step_hafnia_less_silica_eV": 0.962, "slab_gap_eV": 4.116, "highest_filled_state_shares": {"Si": 0.0, "O": 0.96, "Hf": 0.04, "Zr": 0.0, "Sr": 0.01}, "lowest_empty_state_shares": {"Si": 0.06, "O": 0.5, "Hf": 0.2, "Zr": 0.16, "Sr": 0.08}, "threshold_shift_V": -1.359, "largest_force_left_eV_per_angstrom": 0.075, "dopants": {"Sr": {"effective_coordination_number": 6.07, "oxygen_bond_angstrom": 2.556, "share_of_its_oxygens_on_Si": 0.55, "share_of_its_oxygens_on_Hf": 0.52}, "Zr": {"effective_coordination_number": 5.15, "oxygen_bond_angstrom": 2.069, "share_of_its_oxygens_on_Si": 0.44, "share_of_its_oxygens_on_Hf": 0.44}}, "Si_O_Si_bridges": 44, "oxygens_on_one_Si": 9, "O_O_bonds": 0}, "structure_from_the_learned_potentials": {"cell_angstrom": [10.5, 10.5, 30.0], "elements": "Si O O Si Si Si Si O O Si Si O Si O O O O O O Si O O Si O O O O Si O Si O Si O O O O O O Si O O O Si O Si O Si Si O Si O Si Si O O Si O O O O O O O Si O Si O O O O O O O O O O Hf O O O O O O Hf Hf O Hf Hf Hf Hf O Hf O O Hf Hf Hf O O O O O O Hf Hf O O O O O O O Hf O O Hf O O O O O Hf O Hf O O O O O O O Hf O Hf O Hf Hf O O O Hf O Hf Hf Zr Sr O O O Sr O O O O Sr Zr O Sr O Sr Sr O", "tags": "111001111100101010001101100110101000101010111000011100101001101101110101111211211211111112111211211121221121112122111221211122121221121121112211111111111111111111", "positions_angstrom": [[0.842, 1.647, 14.192], [4.413, 4.305, 10.588], [3.218, 10.244, 12.049], [3.596, 3.694, 6.589], [5.059, 10.08, 8.408], [7.389, 4.551, 12.19], [3.581, 5.29, 11.534], [9.24, 10.023, 12.171], [0.43, 3.219, 13.946], [1.692, 10.001, 12.466], [6.963, 6.134, 8.176], [6.933, 4.547, 8.466], [9.918, 9.364, 10.884], [4.485, 0.013, 5.198], [9.13, 7.052, 17.368], [4.47, 0.942, 7.712], [5.442, 1.779, 14.666], [0.477, 1.61, 7.855], [4.698, 9.013, 7.261], [1.615, 8.083, 7.047], [4.318, 6.751, 11.617], [10.362, 5.825, 9.313], [4.222, 6.594, 6.541], [0.2, 4.266, 11.53], [7.741, 3.528, 10.796], [10.227, 4.294, 7.198], [6.672, 10.283, 8.575], [4.17, 0.554, 11.051], [6.361, 3.323, 12.841], [5.058, 1.201, 6.195], [6.299, 5.631, 12.897], [3.952, 9.093, 5.797], [9.936, 0.03, 9.699], [4.401, 7.62, 5.261], [2.312, 8.982, 5.838], [0.42, 6.954, 6.975], [1.512, 9.148, 13.784], [8.428, 6.353, 7.473], [4.291, 3.063, 9.574], [5.656, 6.439, 7.284], [9.065, 8.096, 10.427], [4.059, 3.789, 8.136], [6.165, 1.755, 13.22], [3.454, 1.846, 10.295], [7.131, 3.225, 9.333], [4.502, 2.638, 5.744], [7.608, 0.792, 7.676], [0.862, 3.185, 7.673], [8.03, 2.126, 8.548], [7.721, 7.269, 10.815], [1.114, 1.053, 12.669], [0.895, 4.92, 10.176], [9.959, 5.845, 7.714], [2.048, 3.235, 6.572], [6.646, 8.018, 11.782], [10.395, 0.1, 8.109], [6.871, 7.081, 9.449], [1.39, 3.783, 9.099], [3.802, 5.15, 5.94], [4.488, 9.946, 9.893], [7.631, 1.111, 13.431], [8.996, 0.065, 7.247], [9.83, 9.234, 18.824], [5.593, 7.096, 12.623], [0.916, 9.347, 7.848], [10.293, 4.472, 13.123], [5.764, 2.421, 9.512], [5.414, 1.016, 11.972], [6.688, 1.162, 6.36], [2.169, 5.703, 10.764], [2.917, 7.122, 7.456], [8.169, 5.836, 11.381], [1.395, 3.677, 20.228], [9.7, 2.338, 19.761], [4.497, 1.403, 18.182], [6.715, 0.397, 24.802], [8.29, 9.223, 17.474], [3.322, 4.766, 13.016], [8.645, 6.173, 23.162], [4.493, 8.679, 18.98], [2.973, 6.829, 15.962], [9.909, 4.133, 22.42], [7.097, 9.885, 15.69], [5.268, 3.315, 18.699], [0.134, 7.259, 18.844], [3.698, 5.673, 19.659], [0.006, 3.997, 18.682], [2.664, 9.083, 19.755], [0.206, 2.508, 21.554], [5.243, 5.973, 23.671], [8.344, 7.909, 13.808], [5.548, 2.489, 21.881], [3.761, 0.145, 20.733], [3.556, 9.564, 23.63], [5.709, 10.389, 19.959], [10.287, 6.104, 21.876], [7.582, 7.751, 22.456], [4.159, 3.03, 20.434], [9.614, 8.861, 15.775], [6.359, 2.795, 17.008], [6.627, 4.974, 24.645], [5.187, 5.684, 17.115], [0.347, 7.674, 22.926], [5.475, 10.016, 23.611], [2.74, 1.664, 17.141], [6.434, 8.665, 20.812], [7.389, 2.84, 22.712], [6.077, 6.341, 21.82], [8.807, 4.271, 17.7], [3.569, 7.903, 21.262], [1.967, 2.636, 22.546], [10.057, 5.64, 19.894], [2.719, 0.708, 22.374], [6.041, 8.044, 23.782], [6.363, 5.015, 19.344], [5.421, 7.017, 19.976], [6.276, 1.942, 19.993], [6.361, 0.429, 21.994], [4.601, 4.26, 22.648], [7.585, 5.722, 15.606], [3.489, 6.705, 24.174], [2.956, 4.415, 21.285], [3.986, 10.452, 16.243], [0.006, 0.78, 18.711], [8.524, 9.43, 23.073], [9.868, 0.965, 22.517], [6.626, 10.256, 18.161], [8.88, 2.56, 24.751], [2.012, 7.776, 18.233], [1.816, 5.799, 22.139], [4.436, 1.451, 23.198], [7.308, 5.697, 17.657], [9.018, 0.637, 17.372], [8.157, 1.089, 23.632], [6.853, 7.556, 18.311], [10.222, 9.386, 21.794], [8.282, 4.216, 23.847], [9.077, 7.723, 21.049], [0.921, 0.429, 20.581], [1.01, 8.135, 20.518], [2.439, 7.832, 22.929], [1.434, 9.763, 22.678], [5.731, 0.84, 16.545], [3.062, 5.751, 17.622], [9.16, 6.843, 15.168], [8.648, 2.639, 15.952], [3.419, 3.653, 17.419], [9.994, 0.909, 14.677], [8.695, 4.112, 13.175], [1.772, 9.173, 16.127], [1.898, 0.081, 18.142], [0.081, 5.844, 13.919], [0.809, 2.386, 17.62], [1.041, 5.466, 17.753], [2.494, 6.959, 13.649], [8.599, 9.868, 14.189], [4.965, 7.613, 13.976], [5.145, 8.102, 16.302], [2.039, 1.513, 15.236], [9.318, 1.846, 11.609], [5.119, 4.437, 14.835], [0.992, 9.171, 11.225]]}, "structure_after_r2SCAN": {"cell_angstrom": [10.5, 10.5, 30.0], "elements": "Si O O Si Si Si Si O O Si Si O Si O O O O O O Si O O Si O O O O Si O Si O Si O O O O O O Si O O O Si O Si O Si Si O Si O Si Si O O Si O O O O O O O Si O Si O O O O O O O O O O Hf O O O O O O Hf Hf O Hf Hf Hf Hf O Hf O O Hf Hf Hf O O O O O O Hf Hf O O O O O O O Hf O O Hf O O O O O Hf O Hf O O O O O O O Hf O Hf O Hf Hf O O O Hf O Hf Hf Zr Sr O O O Sr O O O O Sr Zr O Sr O Sr Sr O", "tags": "111001111100101010001101100110101000101010111000011100101001101101110101111211211211111112111211211121221121112122111221211122121221121121112211111111111111111111", "positions_angstrom": [[0.774, 1.784, 14.138], [4.376, 4.321, 10.591], [3.167, 10.284, 12.025], [3.596, 3.694, 6.589], [5.059, 10.08, 8.408], [7.345, 4.622, 12.169], [3.563, 5.361, 11.502], [9.186, 10.104, 12.151], [0.427, 3.369, 13.906], [1.636, 10.104, 12.448], [6.963, 6.134, 8.176], [6.933, 4.547, 8.466], [9.876, 9.427, 10.886], [4.485, 0.013, 5.198], [8.926, 7.284, 17.329], [4.47, 0.942, 7.712], [5.349, 1.917, 14.607], [0.477, 1.61, 7.855], [4.698, 9.013, 7.261], [1.615, 8.083, 7.047], [4.309, 6.815, 11.511], [10.354, 5.839, 9.3], [4.222, 6.594, 6.541], [0.156, 4.348, 11.515], [7.733, 3.576, 10.783], [10.227, 4.294, 7.198], [6.672, 10.283, 8.575], [4.124, 0.582, 11.027], [6.295, 3.419, 12.777], [5.058, 1.201, 6.195], [6.256, 5.721, 12.84], [3.952, 9.093, 5.797], [9.913, 0.066, 9.682], [4.401, 7.62, 5.261], [2.312, 8.982, 5.838], [0.42, 6.954, 6.975], [1.434, 9.27, 13.77], [8.428, 6.353, 7.473], [4.278, 3.08, 9.582], [5.656, 6.439, 7.284], [9.053, 8.142, 10.421], [4.059, 3.789, 8.136], [6.081, 1.861, 13.176], [3.414, 1.858, 10.245], [7.126, 3.23, 9.334], [4.502, 2.638, 5.744], [7.608, 0.792, 7.676], [0.862, 3.185, 7.673], [8.03, 2.126, 8.548], [7.706, 7.322, 10.8], [1.091, 1.169, 12.622], [0.888, 4.939, 10.161], [9.959, 5.845, 7.714], [2.048, 3.235, 6.572], [6.618, 8.094, 11.726], [10.395, 0.1, 8.109], [6.869, 7.102, 9.428], [1.39, 3.783, 9.099], [3.802, 5.15, 5.94], [4.474, 9.963, 9.888], [7.54, 1.209, 13.367], [8.996, 0.065, 7.247], [9.657, 9.496, 18.74], [5.547, 7.178, 12.552], [0.916, 9.347, 7.848], [10.232, 4.596, 13.101], [5.754, 2.437, 9.518], [5.342, 1.088, 11.947], [6.688, 1.162, 6.36], [2.156, 5.744, 10.712], [2.917, 7.122, 7.456], [8.154, 5.888, 11.364], [1.193, 3.964, 20.144], [9.498, 2.628, 19.658], [4.34, 1.625, 18.153], [6.497, 0.703, 24.721], [8.111, 9.443, 17.426], [3.292, 4.895, 12.997], [8.427, 6.479, 23.081], [4.306, 8.977, 18.905], [2.828, 7.094, 15.904], [9.691, 4.439, 22.339], [6.956, 10.047, 15.645], [5.09, 3.578, 18.641], [-0.038, 7.528, 18.781], [3.517, 5.952, 19.574], [-0.17, 4.267, 18.589], [2.472, 9.347, 19.688], [-0.022, 2.816, 21.473], [5.024, 6.28, 23.59], [8.256, 8.046, 13.769], [5.332, 2.808, 21.815], [3.532, 0.428, 20.654], [3.337, 9.871, 23.549], [5.491, 10.701, 19.894], [10.064, 6.409, 21.797], [7.363, 8.057, 22.374], [3.944, 3.324, 20.351], [9.504, 9.04, 15.732], [6.165, 3.027, 16.92], [6.409, 5.281, 24.564], [5.023, 5.895, 17.066], [0.129, 7.98, 22.844], [5.257, 10.322, 23.53], [2.589, 1.889, 17.116], [6.218, 8.969, 20.738], [7.171, 3.146, 22.631], [5.865, 6.635, 21.733], [8.654, 4.519, 17.563], [3.376, 8.186, 21.184], [1.749, 2.942, 22.465], [9.856, 5.909, 19.8], [2.501, 1.014, 22.293], [5.822, 8.35, 23.701], [6.21, 5.238, 19.282], [5.216, 7.328, 19.915], [6.088, 2.247, 19.926], [6.142, 0.735, 21.913], [4.383, 4.566, 22.567], [7.409, 5.955, 15.549], [3.27, 7.011, 24.092], [2.734, 4.703, 21.229], [3.868, 10.652, 16.219], [-0.185, 1.053, 18.638], [8.306, 9.737, 22.992], [9.65, 1.271, 22.436], [6.494, 10.518, 18.134], [8.662, 2.866, 24.67], [1.851, 8.011, 18.184], [1.598, 6.105, 22.058], [4.217, 1.757, 23.117], [7.137, 5.936, 17.622], [8.857, 0.87, 17.253], [7.939, 1.395, 23.551], [6.661, 7.812, 18.241], [10.003, 9.691, 21.738], [8.063, 4.522, 23.766], [8.864, 8.023, 20.97], [0.692, 0.731, 20.503], [0.805, 8.412, 20.444], [2.22, 8.138, 22.848], [1.216, 10.069, 22.597], [5.593, 1.042, 16.524], [2.884, 5.991, 17.56], [9.042, 6.994, 15.156], [8.506, 2.835, 15.878], [3.239, 3.885, 17.363], [9.888, 1.086, 14.551], [8.644, 4.182, 13.172], [1.628, 9.391, 16.102], [1.724, 0.33, 18.106], [-0.022, 5.98, 13.881], [0.647, 2.637, 17.536], [0.863, 5.73, 17.646], [2.41, 7.08, 13.602], [8.491, 9.998, 14.172], [4.885, 7.719, 13.878], [5.002, 8.295, 16.187], [1.932, 1.618, 15.207], [9.276, 1.919, 11.666], [5.068, 4.583, 14.838], [0.949, 9.24, 11.223]]}, "run_times": ["melt and quench of 2 cells with the learned potential PET-MAD, 64 runs (162 atoms): 3,407 to 6,170 s each on 4 vCPUs (AMD EPYC).", "r²SCAN relaxation, 128 runs (162 atoms): 111 to 1,262 s each on 16 vCPUs (AMD EPYC, Intel Xeon).", "HSE06 single point, 4 runs (162 atoms): 439 to 702 s each on 16 vCPUs (AMD EPYC)."]}